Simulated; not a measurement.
{"formula": "La2CeYN4", "space_group": "P2/m", "property": "Bader charges", "method": {"name": "r²SCAN, with Bader's analysis of the density", "program": "our DFT code", "known_error": "In our tests on over 100 crystals, our DFT code's and VASP's mean charges of an element differed by 0.01 e in the median, and by about 0.3 e at most, in perchlorates, where our DFT code's match a calculation with all the electrons."}, "notes": ["Sites are numbered by element in the order of the structure's list, and are given only where an element's atoms differ by 0.05 e or more.", "A Bader charge is not an oxidation state: in a salt it's usually smaller, and in an alloy it also counts how the atoms share the space.", "Our own script averages the atoms' charges, and gives any maximum of the density on a bond between two like atoms of a non-metal or metalloid to those atoms.", "Electrons between the atoms, as in an electride, count as an atom's unless the density has a maximum there.", "The remaining notes are on the crystal's structure and ground state.", "r²SCAN leaves the 4f electron of trivalent Ce at the Fermi level, which can make an insulator a metal. A partly filled 4f shell has several states in r²SCAN, and a calculation can end in one that is up to 0.1 eV per atom above the lowest."], "caution": "The crystal's structure or ground state is in some doubt; see the notes after the results.", "structure": {"cell": {"a": 6.228, "b": 3.615, "c": 6.31, "beta": 109.13}, "sites": [["La", "1a", 0, 0, 0], ["La", "1e", 0.5, 0.5, 0], ["Ce", "1f", 0, 0.5, 0.5], ["Y", "1g", 0.5, 0, 0.5], ["N", "2m", 0.2419, 0, 0.7276], ["N", "2n", 0.2537, 0.5, 0.2701]], "relaxed_in": "r²SCAN", "starting_structure": "a calculated one from the Alexandria database"}, "values": {"mean_charges_e": {"La": 1.7, "Ce": 1.91, "Y": 1.95, "N": -1.81}, "charges_of_unlike_sites_e": {"N1": -1.79, "N2": -1.84}, "mean_basin_volumes_Å3": {"La": 19.8, "Ce": 17.3, "Y": 13.7, "N": 15.9}}, "ground_state": {"method": "r²SCAN", "program": "our DFT code", "energy_above_hull_meV_per_atom": 24, "magnetic_order": "none", "kind_of_order_is_decided_in_this_method": false}, "notes_on_the_results": {"notes": ["The remaining notes are on the crystal's structure and ground state.", "The magnetic order is undecided, since the lowest states are too close to rank with confidence."]}, "run_times": {"this_property": ["Our DFT code, r²SCAN single point with Bader charges (8 atoms, 672 k-points): 14 s on 16 vCPUs (AMD EPYC)."]}}